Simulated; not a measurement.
{"formula": "Sn2GeS4", "space_group": "P2_1/m", "property": "refractive index and optical absorption", "method": {"name": "r²SCAN+rVV10 by independent particles, moved to HSE06's gap, without excitons, local fields, phonons or spin–orbit coupling", "program": "dft", "known_error": "In our tests on 54 crystals with direct gaps over 1.2 eV, it missed the refractive index measured below the gap by 3% on average, while Abbe numbers were about a quarter too high, and absorption near the edge was often only half the measured."}, "notes": ["Local fields would lower the index and the absorption most for light polarised perpendicular to its chains.", "The onsets share the error of HSE06's gap. In our tests on 150 semiconductors to which it gave 1 to 4 eV, HSE06 missed the measured gap by 0.3 eV on average, and was up to about 1 eV too narrow in ionic ones.", "Coordinates of k are in the reciprocal axes of the conventional cell.", "The remaining notes are on the crystal's structure and ground state.", "The gap in r²SCAN+rVV10 is typically 20 to 30% too narrow, by our tests."], "values": {"refractive_index_at_long_wavelengths": 2.89, "electronic_permittivity": 8.37, "refractive_index_at_589_nm": 3.29, "refractive_index_at_589_nm_by_polarisation": {"at 32° from a": 3.14, "at 15° from c": 3.35, "along b": 3.36}, "birefringence_at_long_wavelengths": 0.114, "birefringence_at_589_nm": 0.226, "abbe_number": null, "onset_of_direct_absorption_at_1_per_μm_eV": 2.31, "onset_above_band_gap_eV": 0.63, "onset_of_direct_absorption_at_10_per_μm_eV": 2.75, "direct_absorption_at_589_nm_per_μm": 0, "efficiency_of_an_ideal_solar_cell_0.5_μm_thick_by_direct_absorption_percent": 11.2}, "structure": {"cell": {"a": 6.607, "b": 6.518, "c": 8.371, "beta": 107.05}, "sites": [["Sn", "2e", 0.2164, 0.25, 0.4312], ["Sn", "2e", 0.2767, 0.25, 0.9392], ["Ge", "2e", 0.6954, 0.25, 0.2841], ["S", "2e", 0.874, 0.25, 0.5521], ["S", "2e", 0.9338, 0.25, 0.1452], ["S", "4f", 0.4696, 0.5059, 0.2057]], "relaxed_in": "r²SCAN+rVV10", "starting_structure": "a calculated one from the Alexandria database"}, "ground_state": {"method": "r²SCAN+rVV10", "program": "dft", "energy_above_hull_meV_per_atom": 56, "magnetic_order": "none"}, "notes_on_the_results": {"notes": ["Every transition is moved up by 0.43 eV, which makes the least direct gap 2.16 eV, as in HSE06. The band gap in HSE06 is 1.68 eV, and without phonons nothing is absorbed between the two.", "The transition across r²SCAN+rVV10's least direct gap, at a point near k = (0.29, 0, −0.31), is forbidden or nearly so: its Kane energy 2|p|²/m is under 0.01 eV. The first transition at that point whose mean Kane energy is 1 eV or more lies 1.50 eV higher.", "Some polarisation reaches 1 per μm at 2.24 eV, and at 2.55 eV all of them do, a spread of 0.31 eV. The first polarisation lies at 26° from c and the last at 39° from a, 85° apart.", "Up to 9 eV, the mean ε₂, smoothed by 0.1 eV, has peaks of 12 at 3.8 eV and 12 at 5.2 eV.", "The mean index rises by 0.4571 from 656 to 486 nm, for an Abbe number of 5.0, which doesn't count, since the crystal absorbs at or near those wavelengths.", "Sunlight (AM1.5G) offers 23.0 mA/cm² above the band gap of 1.68 eV, of which a film 500 nm thick on a mirror, with no reflection at its front, absorbs 9.0 by direct transitions. With only the radiative loss of a perfect absorber with that gap, a film's efficiency would be 11.2%. With so indirect a gap a real film also absorbs with a phonon's help, as silicon does, and could be far more efficient.", "The remaining notes are on the crystal's structure and ground state.", "Another structure of this formula, one built by analogy with a form of Sn₂SiS₄, in space group P2_1/c, lies 34 meV per atom below the crystal."]}, "run_times": {"this_property": ["HSE06 single point with band energies (14 atoms, 48 k-points, bands at 7 k-points): 36 s on 16 vCPUs (AMD EPYC).", "r²SCAN+rVV10 single point with independent-particle optics (14 atoms, 54 k-points, 130 bands, k·p interpolation between the k-points): 35 s on 4 vCPUs (AMD EPYC).", "r²SCAN+rVV10 single point with independent-particle optics (14 atoms, 54 k-points, 1 k-point for the optics, 25 empty bands): 19 s on 4 vCPUs (AMD EPYC).", "Together these used 13 vCPU-minutes."]}}